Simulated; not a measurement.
{"formula": "MnNi8Al2", "space_group": "C2/m", "property": "relaxed structure and formation energy", "method": {"name": "r²SCAN", "program": "dft", "known_error": "On magnetic metals in our tests, it missed measured formation enthalpies by 0.08 eV per atom and volumes by 2% on average. Its competing phases and elements may have used any of our builds. Put on one zero, their energies agreed within 0.13 meV per atom in nine of ten, but about one magnetic run in fifty ended in another state."}, "notes": ["A learned potential took the relaxation's first steps, and DFT finished it. No distortion of lower symmetry was looked for, except any that an order of spins or orbitals brings, so the crystal may be unstable against one.", "The hull is built from a list of measured and predicted phases of these elements, in the same method. Most of those were relaxed by a learned potential and then loosely by DFT, which in a few left the potential's cell as it was.", "In our tests the cohesive energies of 22 transition metals missed by 0.4 eV per atom on average, and a compound carries its elements' errors in proportion.", "The states at the Fermi level are averaged over about 0.1 eV.", "A label such as Ni1 counts that element's sites, in the structure's order.", "The formation energy is relative to antiferromagnetic δ-Mn (lower in r²SCAN than its usual form), ferromagnetic fcc Ni and fcc Al.", "Our list of phases has no other structure of this formula, so none was compared.", "r²SCAN can give a metal moments that are too large, or that the real one lacks, and can choose the wrong order."], "structure": {"cell": {"a": 12.62, "b": 3.602, "c": 5.665, "beta": 107.13}, "sites": [["Mn", "2a", 0, 0, 0], ["Ni", "4i", 0.0926, 0, 0.4593], ["Ni", "4i", 0.1792, 0, 0.9105], ["Ni", "4i", 0.361, 0, 0.8118], ["Ni", "4i", 0.4582, 0, 0.2794], ["Al", "4i", 0.2758, 0, 0.3455]], "relaxed_in": "r²SCAN", "before_relaxation": {"source": "a calculated one from the Alexandria database", "space_group": "C2/m", "cell": {"a": 12.695, "b": 3.638, "c": 5.71, "beta": 107.33}, "sites": [["Mn", "2a", 0, 0, 0], ["Ni", "4i", 0.0928, 0, 0.4575], ["Ni", "4i", 0.1788, 0, 0.9113], ["Ni", "4i", 0.3605, 0, 0.8127], ["Ni", "4i", 0.4584, 0, 0.2765], ["Al", "4i", 0.2767, 0, 0.346]]}}, "values": {"formation_energy_eV_per_atom": -0.294, "energy_above_hull_meV_per_atom": 78, "cohesive_energy_eV_per_atom": 4.62, "band_gap_eV": 0.0, "states_at_fermi_level_per_eV_per_atom": 0.65, "unenhanced_sommerfeld_coefficient_mJ_per_K2_per_mol_of_atoms": 1.54, "density_g_per_cm3": 7.81, "volume_Å3_per_atom": 11.19, "magnetic_order": "ferromagnetic", "kind_of_order_is_decided_in_this_method": true, "net_moment_μB_per_formula_unit": 6.83, "dimensions_of_bonding": 3, "is_polar": false, "nearest_neighbours_Å": {"Ni–Al": 2.41, "Ni–Ni": 2.41, "Mn–Ni": 2.46}, "neighbours": {"Mn": "12 Ni (2 at 2.46, 6 at 2.52 and 4 at 2.55 Å) [cuboctahedron]", "Ni1": "8 Ni at 2.47 to 2.54 Å, 3 Al (2 at 2.48 and 1 at 2.58 Å) and 1 Mn at 2.52 Å [cuboctahedron]", "Ni2": "3 Al (1 at 2.41 and 2 at 2.48 Å), 1 Mn at 2.46 Å and 8 Ni at 2.47 to 2.54 Å [cuboctahedron]", "Ni3": "3 Al (2 at 2.47 and 1 at 2.54 Å), 7 Ni at 2.48 to 2.57 Å and 2 Mn at 2.52 Å [cuboctahedron]", "Ni4": "9 Ni at 2.41 to 2.57 Å, 1 Al at 2.44 Å and 2 Mn at 2.55 Å [cuboctahedron]", "Al": "10 Ni at 2.41 to 2.58 Å and 2 Al at 2.72 Å [cuboctahedron]"}, "shortest_distances_of_other_pairs_Å": {"Mn–Al": 3.45, "Mn–Mn": 3.6}, "lowest_mixture_of_other_formulas": [{"formula": "Ni3Al", "space_group": "Pm-3m", "share_of_atoms": 0.727, "formation_energy_eV_per_atom": -0.424, "structure_is_from": "the Materials Project"}, {"formula": "MnNi3", "space_group": "Pm-3m", "share_of_atoms": 0.182, "formation_energy_eV_per_atom": -0.203, "structure_is_from": "the Materials Project"}, {"formula": "MnNi", "space_group": "Pm-3m", "share_of_atoms": 0.091, "formation_energy_eV_per_atom": -0.292, "structure_is_from": "the Materials Project"}], "energy_above_that_mixture_meV_per_atom": 78}, "run_times": {"relaxation_and_ground_state": ["The learned potential PET-OMat, first guess at the structure, which DFT may not use (11 atoms): 8 s on 4 vCPUs (Intel Xeon).", "r²SCAN single point (11 atoms, 80 k-points, spin-polarised): 15 s on 4 vCPUs (AMD EPYC).", "r²SCAN single point, 14 runs (spin-polarised): from 9 s (11 atoms, 450 k-points, light settings) to 66 s (44 atoms, 120 k-points, light settings) on 16 vCPUs (AMD EPYC), summing to 5.3 min.", "r²SCAN relaxation, 2 runs (spin-polarised, 4 steps): 19 s (11 atoms, 360 k-points) and 33 s (22 atoms, 168 k-points) on 16 vCPUs (AMD EPYC).", "r²SCAN single point with band energies, 2 runs (11 atoms, 800 k-points, bands at 251 k-points, spin-polarised): 31 to 40 s each on 16 vCPUs (AMD EPYC).", "Together these used 2.0 vCPU-hours."]}}